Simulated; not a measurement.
{"formula": "YCo4Sn12", "space_group": "Im-3", "property": "relaxed structure and formation energy", "method": {"name": "r²SCAN", "program": "dft", "known_error": "On magnetic metals in our tests, it missed measured formation enthalpies by 0.08 eV per atom and volumes by 2% on average. Its competing phases and elements may have used any of our builds. Put on one zero, their energies agreed within 0.13 meV per atom in nine of ten, but about one magnetic run in fifty ended in another state."}, "notes": ["A learned potential took the relaxation's first steps, and DFT finished it. No distortion of lower symmetry was looked for, except any that an order of spins or orbitals brings, so the crystal may be unstable against one.", "The values with spin–orbit coupling rest on a further run, with no atom moved and the spins started along c. All the others leave it out.", "The hull is built from a list of measured and predicted phases of these elements, in the same method. Most of those were relaxed by a learned potential and then loosely by DFT, which in a few left the potential's cell as it was.", "In our tests the cohesive energies of 22 transition metals missed by 0.4 eV per atom on average, and a compound carries its elements' errors in proportion.", "The states at the Fermi level are averaged over about 0.1 eV.", "The formation energy is relative to hcp Y (ferromagnetic in r²SCAN, unlike the real metal; the moments lower that metal by about 40 meV per Y atom), ferromagnetic fcc Co (lower in r²SCAN than its usual form) and grey Sn.", "Our list of phases has no other structure of this formula, so none was compared.", "r²SCAN puts the magnetic metals Cr, Fe and Co too low in energy beside many of their compounds, so one that has been made can seem unstable, most of all where that element is among its competing phases. In our tests, the formation energies of CoSb, Co₂P, Zr₂Co, HfCo₂, FeGe, FeSi and Cr₃Si lay about 0.1 to 0.2 eV per atom above measured ones, but those of Pt's alloys with Cr or Fe (CrPt₃, FePt, FePt₃ and Fe₃Pt) lay about as far below. r²SCAN puts grey tin, the reference for Sn, about 0.1 eV per atom too far below white tin, the metal (against the real difference in Mehl et al., arXiv:2010.07168). So a metal's formation energy can be about 0.1 eV too high for each Sn atom, as our fit to measured intermetallics also finds, with a wide scatter. That changes its energy above the hull only where elemental Sn is a competing phase.", "r²SCAN can give a metal moments that are too large, or that the real one lacks, and can choose the wrong order."], "caution": "Some of these results are doubtful; see the notes after them.", "values": {"formation_energy_eV_per_atom": 0.027, "energy_above_hull_meV_per_atom": 140, "cohesive_energy_eV_per_atom": 3.63, "band_gap_eV": 0.0, "states_at_fermi_level_per_eV_per_atom": 0.53, "unenhanced_sommerfeld_coefficient_mJ_per_K2_per_mol_of_atoms": 1.24, "density_g_per_cm3": 7.56, "volume_Å3_per_atom": 22.61, "magnetic_order": "antiferromagnetic", "kind_of_order_is_decided_in_this_method": false, "net_moment_μB_per_formula_unit": 0.0, "formation_energy_with_spin_orbit_eV_per_atom": 0.028, "band_gap_with_spin_orbit_eV": 0.0, "states_at_fermi_level_with_spin_orbit_per_eV_per_atom": 0.53, "dimensions_of_bonding": 3, "is_polar": false, "nearest_neighbours_Å": {"Co–Sn": 2.52, "Y–Sn": 3.41}, "neighbours": {"Y": "12 Sn at 3.41 Å [icosahedron]", "Co": "6 Sn at 2.52 Å [octahedron, angles 85 to 95°]", "Sn": "2 Co at 2.52 Å (131° apart), 6 Sn (2 at 3.10 and 4 at 3.40 Å) and 1 Y at 3.41 Å"}, "shortest_distances_of_other_pairs_Å": {"Y–Co": 3.97}, "lowest_mixture_of_other_formulas": [{"formula": "Sn", "share_of_atoms": 0.559}, {"formula": "Co", "share_of_atoms": 0.235}, {"formula": "Y2Sn5", "space_group": "Pmmn", "share_of_atoms": 0.206, "formation_energy_eV_per_atom": -0.549, "structure_is_by_analogy": true}], "energy_above_that_mixture_meV_per_atom": 140}, "structure": {"cell": {"a": 9.161}, "sites": [["Y", "2a", 0, 0, 0], ["Co", "8c", 0.25, 0.25, 0.25], ["Sn", "24g", 0, 0.1693, 0.331]], "relaxed_in": "r²SCAN", "before_relaxation": {"source": "a calculated one from the Alexandria database", "space_group": "Im-3", "cell": {"a": 9.21}, "sites": [["Y", "2a", 0, 0, 0], ["Co", "8c", 0.25, 0.25, 0.25], ["Sn", "24g", 0, 0.1692, 0.3289]]}}, "notes_on_the_results": {"notes": ["The magnetic order is undecided, since the lowest states are too close to rank with confidence."]}, "run_times": {"relaxation_and_ground_state": ["The learned potential PET-OMat, first guess at the structure, which DFT may not use (17 atoms): 7 s on 4 vCPUs (AMD EPYC).", "r²SCAN single point, 5 runs (17 atoms): from 16 s (5×5×5 k-mesh, light settings) to 48 s (128 k-points, spin-polarised, light settings) on 4 vCPUs (Intel Xeon), summing to 2.7 min.", "r²SCAN single point, 8 runs (spin-polarised): from 9 s (17 atoms, 5×5×5 k-mesh, light settings) to 3.1 min (34 atoms, 128 k-points) on 16 vCPUs, summing to 11 min.", "r²SCAN relaxation (17 atoms, 5×5×5 k-mesh, spin-polarised, 5 steps): 24 s on 16 vCPUs (Intel Xeon).", "r²SCAN single point with band energies (34 atoms, 128 k-points, bands at 84 k-points, spin-polarised): 1.7 min on 16 vCPUs (AMD EPYC).", "r²SCAN single point with density of states (34 atoms, 32 k-points, 256-point k-mesh for the density of states, spin-polarised): 61 s on 16 vCPUs (Intel Xeon).", "r²SCAN+SOC single point with density of states (34 atoms, 32 k-points, 256-point k-mesh for the density of states): 8.2 min on 16 vCPUs (Intel Xeon).", "Together these used 6.1 vCPU-hours."]}}